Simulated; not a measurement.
{"formula": "B2SeS2", "space_group": "I4_1md", "property": "lattice thermal conductivity", "of": {"temperature_K": 300}, "method": {"name": "the phonons' Boltzmann equation with three-phonon, four-phonon and isotope scattering, and wave-like tunnelling between branches, on forces from r²SCAN", "program": "The DFT code, phono3py 4.13 and FourPhonon 1.3, with our own scripts for the force constants", "known_error": "In our test of r²SCAN near 300 K on 44 crystals that are bonded in three dimensions, it lay typically 13% above single crystals' measured values and 50% above polycrystals', and one in ten was off by a factor of 2."}, "notes": ["The conductivity is a mean over directions, for the perfect lattice as it is at 0 K, whether or not that survives to this temperature.", "The force constants were fitted to the forces in 128 randomly displaced supercells, with Born charges found by perturbation theory with r²SCAN.", "The strongest bonds set the cubic forces' share, which says little of a loosely held atom.", "The carriers' medians are weighted by the heat that each mode carries, and that of the free path needn't be the product of the other two. These medians follow whichever modes still carry the heat, so more scattering can raise them.", "Branches are counted from the lowest at each wavevector.", "The phonons' mesh has 810 wavevectors, and a listed mode's share of the heat is that of all its equivalent wavevectors together. The modes nearest Γ also stand for the longer waves that the mesh misses, so their shares, and those of the lowest frequencies, depend on the mesh.", "Tunnelling between branches is in the conductivity, and is left out of the shares of the heat and of the medians.", "The grains' walls are taken to scatter every phonon. The values by axis within one grain include tunnelling.", "The crystal is taken as perfectly ordered, and any mixing of its elements on one kind of site, as in a solid solution, would usually lower the conductivity, and greatly if their masses differ widely.", "Wavevectors q are in the reciprocal axes of the conventional cell.", "The remaining notes are on the crystal's structure and ground state.", "The gap in r²SCAN is typically 20 to 30% too narrow, by our tests."], "values": {"conductivity_W_per_m_K": 16, "conductivity_by_axis_W_per_m_K": {"a": 16, "b": 16, "c": 17}, "isotopically_pure_conductivity_W_per_m_K": 18, "conductivity_in_100_nm_grains_W_per_m_K": 7.4, "conductivity_by_axis_within_one_100_nm_grain_W_per_m_K": {"a": 7.8, "b": 7.8, "c": 6.8}, "frequency_below_which_heat_is_carried_in_100_nm_grains_cm-1": {"50%": 122, "90%": 291}, "percent_of_heat_by_the_lowest_three_branches_in_100_nm_grains": 45, "lattice_thermal_diffusivity_mm2_per_s": 8.7, "isochoric_heat_capacity_MJ_per_m3_K": 1.88, "heat_carriers": {"median_free_path_nm": 170, "median_speed_km_per_s": 3.5, "median_lifetime_ps": 42, "percent_of_heat_capacity_that_carries_half_the_heat": 0.55}, "frequency_below_which_heat_is_carried_cm-1": {"50%": 62, "90%": 249}, "percent_of_heat_by_frequency_cm-1": {"0 to 50": 37, "50 to 100": 30, "100 to 150": 14, "150 to 200": 4, "200 to 250": 5, "250 to 300": 6, "over 300": 4}, "percent_of_heat_by_branch": {"1": 19, "2": 24, "3": 28, "4": 5, "5": 7, "6": 1, "7 to 30": 16}, "modes_that_carry_the_most_heat": [{"branch": 3, "at": "q = (1/9, 0, 0)", "equivalent_wavevectors": 4, "frequency_cm-1": 46, "speed_km_per_s": 6.9, "lifetime_ps": 110, "percent_of_heat": 6.7}, {"branch": 2, "at": "q = (1/9, 0, 1/5)", "equivalent_wavevectors": 8, "frequency_cm-1": 43, "speed_km_per_s": 4.2, "lifetime_ps": 110, "percent_of_heat": 5.0}, {"branch": 3, "at": "q = (0, 0, 1/5)", "equivalent_wavevectors": 2, "frequency_cm-1": 47, "speed_km_per_s": 6.0, "lifetime_ps": 160, "percent_of_heat": 4.8}, {"branch": 3, "at": "q = (1/9, 0, 1/5)", "equivalent_wavevectors": 8, "frequency_cm-1": 63, "speed_km_per_s": 5.5, "lifetime_ps": 58, "percent_of_heat": 4.6}, {"branch": 2, "at": "q = (1/9, 0, 0)", "equivalent_wavevectors": 4, "frequency_cm-1": 27, "speed_km_per_s": 4.4, "lifetime_ps": 160, "percent_of_heat": 4.0}, {"branch": 1, "at": "q = (1/9, 1/9, 1/5)", "equivalent_wavevectors": 8, "frequency_cm-1": 47, "speed_km_per_s": 3.8, "lifetime_ps": 88, "percent_of_heat": 3.0}, {"branch": 3, "at": "q = (1/9, 1/9, 0)", "equivalent_wavevectors": 4, "frequency_cm-1": 56, "speed_km_per_s": 5.5, "lifetime_ps": 75, "percent_of_heat": 2.7}, {"branch": 1, "at": "q = (1/9, 0, 1/5)", "equivalent_wavevectors": 8, "frequency_cm-1": 38, "speed_km_per_s": 3.5, "lifetime_ps": 81, "percent_of_heat": 2.6}], "heat_capacity_weighted_anharmonic_linewidth_percent_of_frequency": 0.56, "cubic_forces_at_classical_thermal_displacements_percent_of_harmonic": 13, "four_phonon_percent_of_heat_carrying_phonons_scattering": 2, "tunnelling_percent_of_conductivity": 1}, "structure": {"cell": {"a": 6.008, "c": 8.811}, "sites": [["B", "8b", 0, 0.2235, 0], ["Se", "4a", 0, 0, 0.6168], ["S", "8b", 0, 0.2641, 0.2163]], "relaxed_in": "r²SCAN", "starting_structure": "a calculated one from the Alexandria database"}, "ground_state": {"method": "r²SCAN", "program": "dft", "energy_above_hull_meV_per_atom": 59, "magnetic_order": "none"}, "notes_on_the_results": {"notes": ["The conductivity would be 2% higher without four-phonon scattering, and unchanged in the relaxation-time approximation.", "Our own correction for the longest sound waves, which phono3py's mesh samples poorly, gives 17% of the conductivity.", "By the fitted force constants, the lowest optical mode at Γ is 110 cm⁻¹, moving the atoms mostly perpendicular to c, with 86% of its kinetic energy on Se and 11% on S; and the lowest mode of the waves that double the cell, at q = (1/2, 0, 1/2), is 77 cm⁻¹, moving the atoms mostly perpendicular to c, with 76% of its kinetic energy on Se and 18% on S. A mode can be low because its atoms are heavy, so these shares needn't show which atom is held most loosely.", "A separate calculation of its harmonic spectrum, by frozen waves, found no imaginary mode at its own wavevectors."]}, "run_times": {"this_property": ["Drawing of randomly displaced supercells: 1 s on 4 vCPUs (Intel Xeon).", "r²SCAN single point, 78 runs: from 5 s (50 atoms, 9 k-points) to 28 s (50 atoms, 12 k-points) on 16 vCPUs, summing to 11 min.", "r²SCAN single point, 54 runs: from 11 s (30 atoms, 12 k-points) to 20 s (40 atoms, 9 k-points) on 4 vCPUs, summing to 13 min.", "r²SCAN DFPT permittivity and Born charges with their ground state (10 atoms, 5×5×5 k-mesh, further k-points of its own for the field's response): 13 s on 16 vCPUs (AMD EPYC).", "phono3py and FourPhonon, phonon Boltzmann transport with three-phonon scattering and randomly sampled four-phonon processes, after a fit of force constants to given forces (10 atoms, 810 three-phonon q-points): 2.9 min on 16 vCPUs (AMD EPYC).", "Together these used 4.7 vCPU-hours."]}}